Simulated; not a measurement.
{"formula": "Li2EuGeSeS3", "space_group": "Cm", "property": "relaxed structure and formation energy", "method": {"name": "r²SCAN", "program": "dft", "known_error": "On compounds other than oxides and halides in our tests, it missed measured formation enthalpies by 0.06 eV per atom and volumes by 1.6% on average. Its competing phases and elements may have used any of our builds. Put on one zero, their energies agreed within 0.13 meV per atom in nine of ten, but about one magnetic run in fifty ended in another state."}, "notes": ["A learned potential took the relaxation's first steps, and DFT finished it. No distortion of lower symmetry was looked for, except any that an order of spins or orbitals brings, so the crystal may be unstable against one.", "The hull is built from a list of measured and predicted phases of these elements, in the same method. Most of those were relaxed by a learned potential and then loosely by DFT, which in a few left the potential's cell as it was.", "A label such as S1 counts that element's sites, in the structure's order.", "Our list of phases has no other structure of this formula, so none was compared.", "r²SCAN can make the volume of a compound of divalent Eu 5% too small.", "Its gap is called direct or indirect in the zone of the magnetic cell, which is twice as large as the crystal's primitive cell and folds its bands. r²SCAN puts europium's filled 4f states too high, so the real gap may be much wider than r²SCAN's.", "r²SCAN can choose the wrong magnetic order, or give one to a crystal that really has none."], "caution": "Some of these results are doubtful; see the notes after them.", "structure": {"cell": {"a": 7.789, "b": 9.256, "c": 6.094, "beta": 129.03}, "sites": [["Li", "4b", 0, 0.2418, 0], ["Eu", "2a", 0.4911, 0, 0.5083], ["Ge", "2a", 0.9741, 0, 0.4863], ["Se", "2a", 0.3461, 0, 0.8979], ["S", "2a", 0.9471, 0, 0.1012], ["S", "4b", 0.3159, 0.303, 0.4947]], "relaxed_in": "r²SCAN", "before_relaxation": {"source": "a calculated one from the Open Quantum Materials Database", "space_group": "Cm", "cell": {"a": 7.623, "b": 9.22, "c": 6.073, "beta": 128.37}, "sites": [["Li", "4b", 0, 0.2411, 0], ["Eu", "2a", 0.4806, 0, 0.5096], ["Ge", "2a", 0.9633, 0, 0.4859], ["Se", "2a", 0.3402, 0, 0.9035], ["S", "2a", 0.9381, 0, 0.0997], ["S", "4b", 0.3009, 0.3014, 0.4955]]}}, "values": {"formation_energy_eV_per_atom": -1.378, "energy_above_hull_meV_per_atom": 4, "cohesive_energy_eV_per_atom": 3.95, "band_gap_eV": 0.32, "gap_is_direct": false, "least_direct_gap_eV": 0.36, "density_g_per_cm3": 4.02, "volume_Å3_per_atom": 21.33, "magnetic_order": "antiferromagnetic", "kind_of_order_is_decided_in_this_method": false, "net_moment_μB_per_formula_unit": 0.0, "dimensions_of_bonding": 3, "is_polar": true, "nearest_neighbours_Å": {"Ge–S": 2.22, "Ge–Se": 2.35, "Li–S": 2.43, "Eu–S": 3.08}, "neighbours": {"Li": "3 S (1 at 2.43, 1 at 2.47 and 1 at 2.48 Å) and 1 Se at 2.57 Å [LiS₃Se, with angles of 92, 96, 142 and 155°]", "Eu": "6 S at 3.08 to 3.30 Å and 2 Se at 3.13 and 3.21 Å [EuS₆Se₂ triangular dodecahedron]", "Ge": "3 S at 2.22 Å and 1 Se at 2.35 Å [GeS₃Se tetrahedron]", "Se": "1 Ge at 2.35 Å, 2 Li at 2.57 Å and 2 Eu at 3.13 and 3.21 Å", "S1": "1 Ge at 2.22 Å, 2 Li at 2.43 Å and 2 Eu at 3.08 and 3.30 Å", "S2": "1 Ge at 2.22 Å, 2 Li at 2.47 and 2.48 Å and 2 Eu at 3.10 and 3.16 Å"}, "shortest_distances_of_other_pairs_Å": {"Li–Ge": 3.75, "Li–Eu": 3.78, "Eu–Ge": 3.85, "Li–Li": 3.9}, "lowest_mixture_of_other_formulas": [{"formula": "Li2EuGeS4", "space_group": "I-42m", "share_of_atoms": 0.75, "formation_energy_eV_per_atom": -1.415, "structure_is_from": "the Materials Project"}, {"formula": "Li2EuGeSe4", "space_group": "I-42m", "share_of_atoms": 0.25, "formation_energy_eV_per_atom": -1.282, "structure_is_from": "OQMD"}], "energy_above_that_mixture_meV_per_atom": 4}, "notes_on_the_results": {"notes": ["The lowest orders that were compared lie within 1 meV per magnetic atom of each other, so in this method the crystal would order only below about 10 K, if at all, unless other pairs of spins couple more strongly.", "Through its 1 Se and 3 S, Li shares edges with 4 Eu, and corners with 4 Li (Li–S/Se–Li 135 to 146°) and 4 Ge. Through its 2 Se and 6 S, Eu shares edges with 8 Li and 2 Ge, and corners with 8 Eu and 4 Ge. Through its 1 Se and 3 S, Ge shares edges with 2 Eu, and corners with 8 Li and 4 Eu.", "The formation energy is relative to bcc Li, distorted bcc Eu (antiferromagnetic in r²SCAN), diamond Ge, trigonal Se and orthorhombic S₈.", "The magnetic order is undecided, since the lowest states are too close to rank with confidence."]}, "run_times": {"relaxation_and_ground_state": ["The learned potential PET-OMat, first guess at the structure, which DFT may not use (8 atoms): 10 s on 4 vCPUs (AMD EPYC).", "r²SCAN single point, 5 runs (8 atoms, spin-polarised): from 15 s to 21 s (both of those: 120 k-points, light settings) on 4 vCPUs, summing to 86 s.", "r²SCAN single point, 7 runs (spin-polarised): from 7 s (16 atoms, 60 k-points, light settings) to 13 s (16 atoms, 64 k-points, light settings) on 16 vCPUs (AMD EPYC), summing to 74 s.", "r²SCAN relaxation (8 atoms, 5×5×5 k-mesh, spin-polarised, 5 steps): 18 s on 16 vCPUs (AMD EPYC).", "r²SCAN single point with band energies, 2 runs (16 atoms, 108 k-points, spin-polarised): 21 s (bands at 27 k-points) and 44 s (bands at 113 k-points) on 16 vCPUs (AMD EPYC).", "Together these used 48 vCPU-minutes."]}}